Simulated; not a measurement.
{"formula": "Ba2Rh3IrSb4", "space_group": "P-4m2", "property": "Bader charges", "method": {"name": "r²SCAN, with Bader's analysis of the density", "program": "our DFT code", "known_error": "In our tests on over 100 crystals, our DFT code's and VASP's mean charges of an element differed by 0.01 e in the median, and by about 0.3 e at most, in perchlorates, where our DFT code's match a calculation with all the electrons."}, "notes": ["Sites are numbered by element in the order of the structure's list, and are given only where an element's atoms differ by 0.05 e or more.", "A Bader charge is not an oxidation state: in a salt it's usually smaller, and in an alloy it also counts how the atoms share the space.", "Our own script averages the atoms' charges, and gives any maximum of the density on a bond between two like atoms of a non-metal or metalloid to those atoms.", "Electrons between the atoms, as in an electride, count as an atom's unless the density has a maximum there.", "The values leave out spin–orbit coupling."], "caution": "The crystal's structure or ground state is in some doubt; see the notes after the results.", "values": {"mean_charges_e": {"Ba": 1.27, "Rh": -0.71, "Ir": -0.88, "Sb": 0.12}, "charges_of_unlike_sites_e": {"Rh1": -0.5, "Rh2": -0.81}, "mean_basin_volumes_Å3": {"Ba": 24.6, "Rh": 21.7, "Ir": 24.5, "Sb": 23.3}}, "structure": {"cell": {"a": 4.65, "c": 10.721}, "sites": [["Ba", "2g", 0, 0.5, 0.251], ["Rh", "1a", 0, 0, 0], ["Rh", "2g", 0, 0.5, 0.6197], ["Ir", "1b", 0.5, 0.5, 0], ["Sb", "1c", 0.5, 0.5, 0.5], ["Sb", "1d", 0, 0, 0.5], ["Sb", "2g", 0, 0.5, 0.8746]], "relaxed_in": "r²SCAN", "starting_structure": "a calculated one from the Alexandria database"}, "ground_state": {"method": "r²SCAN", "program": "our DFT code", "energy_above_hull_meV_per_atom": 48, "magnetic_order": "antiferromagnetic", "kind_of_order_is_decided_in_this_method": false}, "notes_on_the_results": {"notes": ["The remaining notes are on the crystal's structure and ground state.", "The magnetic order is undecided, since the lowest states are too close to rank with confidence. DFT often gives a metal weak moments that the real one lacks, so this one's may not be real.", "Spin–orbit coupling takes the ground state's density of states at the Fermi level from 0.50 to 0.61 per eV per atom.", "The moments vanish in a run with spin–orbit coupling, so the magnetic order that is given may exist only without it."]}, "run_times": {"this_property": ["Our DFT code, r²SCAN single point with Bader charges (20 atoms, 256 k-points, spin-polarised): 90 s on 16 vCPUs (AMD EPYC)."]}}